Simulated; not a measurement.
{"formula": "La2AlCrS6", "space_group": "P2_1/c", "property": "effective masses", "method": {"name": "r²SCAN without spin–orbit coupling or phonons, as the bare bands' conductivity masses, averaged over each edge's carriers at 300 K", "program": "The DFT code and BoltzTraP2 26.3.1", "known_error": "We have no test on magnets, whose masses depend strongly on the functional."}, "notes": ["A carrier's mass is the harmonic mean over directions.", "The distance to the next band is the least at one k-point, among the states within 0.1 eV of the edge.", "A density-of-states mass is that of one band with both spins which would hold as many carriers.", "The moments are held in their order, which a real crystal may have lost at 300 K. Another order, even of nearly the same energy, can halve or double a heavy mass.", "The remaining notes are on the crystal's structure and ground state.", "r²SCAN can choose the wrong magnetic order, or give one to a crystal that really has none."], "caution": "The crystal's structure or ground state is in some doubt; see the notes after the results.", "values": {"electron_mass_mₑ": 1.1, "electron_masses_by_direction_mₑ": {"at 22° from [101]": 0.88, "along b": 0.92, "at 14° from [10−1]": 2.3}, "electron_density_of_states_mass_mₑ": 0.71, "effective_density_of_conduction_states_at_300_K_per_cm3": 1.5e+19, "conduction_bottom_at": "Γ", "distance_to_the_next_conduction_band_of_its_spin_eV": 0.45, "distance_to_the_conduction_bottom_of_the_other_spin_eV": 0.7, "hole_mass_mₑ": 1.8, "hole_masses_by_direction_mₑ": {"at 13° from the normal to the ab plane": 0.96, "along b": 2.9, "at 13° from a": 3.1}, "hole_density_of_states_mass_mₑ": 1.9, "effective_density_of_valence_states_at_300_K_per_cm3": 6.7e+19, "valence_top_at": "Γ", "distance_to_the_next_valence_band_of_its_spin_eV": 0.0, "distance_to_the_valence_top_of_the_other_spin_eV": 0.01}, "structure": {"cell": {"a": 6.442, "b": 6.902, "c": 11.28, "beta": 124.65}, "sites": [["La", "4e", 0.2783, 0.0907, 0.749], ["Al", "2a", 0, 0, 0], ["Cr", "2d", 0.5, 0, 0.5], ["S", "4e", 0.1532, 0.0107, 0.2489], ["S", "4e", 0.2369, 0.6937, 0.046], ["S", "4e", 0.3563, 0.1927, 0.046]], "relaxed_in": "r²SCAN", "starting_structure": "a calculated one from the Alexandria database"}, "ground_state": {"method": "r²SCAN", "program": "dft", "energy_above_hull_meV_per_atom": 51, "magnetic_order": "ferromagnetic"}, "notes_on_the_results": {"notes": ["The remaining notes are on the crystal's structure and ground state.", "Without a U, the gap in r²SCAN of a compound with moments on an open d shell can be several times too narrow."]}, "run_times": {"this_property": ["r²SCAN single point with band energies, 6 runs (20 atoms, 128 k-points, spin-polarised): from 29 s (bands at 45 k-points) to 99 s (bands at 320 k-points) on 16 vCPUs (AMD EPYC), summing to 6.5 min.", "BoltzTraP2, band interpolation and Boltzmann transport (20 atoms, 12 bands, 636 irreducible k-points): 30 s on 4 vCPUs (AMD EPYC).", "Together these used 1.8 vCPU-hours."]}}